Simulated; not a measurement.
{"formula": "BaSn2Bi2", "space_group": "R-3m", "property": "band gap", "method": {"name": "HSE06, without phonons or spin–orbit coupling, but for the values that name the coupling", "program": "dft", "known_error": "In our tests HSE06 closed several narrow gaps, of up to 0.3 eV, and an optical one of 0.75 eV. A zero can also be false where the real crystal has a lower symmetry."}, "caution": "The crystal's structure or ground state is in some doubt; see the notes after the results.", "structure": {"cell": {"a": 4.642, "c": 28.599}, "sites": [["Ba", "3a", 0, 0, 0], ["Sn", "6c", 0, 0, 0.2023], ["Bi", "6c", 0, 0, 0.4132]], "relaxed_in": "r²SCAN+rVV10", "starting_structure": "a calculated one from the Alexandria database"}, "values": {"band_gap_eV": 0.0, "band_gap_with_spin_orbit_eV": 0.0}, "ground_state": {"method": "r²SCAN+rVV10", "program": "dft", "energy_above_hull_meV_per_atom": 65, "band_gap_eV": 0.0, "band_gap_with_spin_orbit_eV": 0.0, "magnetic_order": "none"}, "notes_on_the_results": {"notes": ["The bands touch, cross or nearly do, so any gap is under 0.05 eV.", "The band edges aren't followed once the gap has closed, so how far the bands overlap or have crossed is unknown.", "When HSE06 is made self-consistent with spin–orbit coupling, any gap is still under 0.05 eV.", "The remaining notes are on the crystal's structure and ground state.", "The ground state's bands, in r²SCAN+rVV10, touch or overlap only slightly, and that functional can close a real gap."]}, "run_times": {"this_property": ["HSE06 single point with band energies (5 atoms, 100 k-points, bands at 7 k-points): 22 s on 16 vCPUs (AMD EPYC).", "HSE06+SOC single point with band energies (5 atoms, 100 k-points, bands at 3 k-points): 2.1 min on 16 vCPUs (AMD EPYC).", "Together these used 40 vCPU-minutes."]}}